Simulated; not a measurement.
{"film": "amorphous In–Ga–Zn oxide (In:Ga:Zn = 3:1:1)", "defect": "two H in an oxygen vacancy", "method": "Plane-wave PAW DFT in VASP 6.6.1, with the potentials In_d, Ga_d_GW, Zn, O and H, at 450 eV, in a periodic amorphous cell of about 72 metal atoms, made self-consistent at the one k-point (¼, ¼, ¼). Each run begins with a rough one in PBEsol, which in a charged cell gives a BRMIX warning, as it starts from neutral atoms. Every run is a single point at a structure that r²SCAN relaxed in our DFT code, in a cell that a learned potential had quenched. A defect's structure is a minimum from a search about one site. It needn't be the lowest there, nor its charge the stable one. The cell has one defect for about 100 O, and a uniform background cancels any charge. Its O are matched to the perfect film's by the least movement, which also names any vacant site, and a distance from the defect is from the nearest of that site and its H. r²SCAN and LAK are meta-GGAs, and HSE06 is a screened hybrid. A shift is a core electron's binding energy, as XPS sees it, less its element's mean in the perfect cell. An initial-state shift has no hole, and is that of the depth of r²SCAN's 1s level, for the metals too. A shift with the hole comes from the cost in total energy of taking an electron from one atom's O 1s, In 3d, Ga 2p or Zn 2p shell and out of the cell, while the valence electrons relax, without spin, and the atoms and the other core electrons are held. That cost less the 1s level's depth is set against its mean over eight O, or two atoms of that metal, drawn at random from the perfect cell, and the difference is added to the initial-state shift. A defect's cell is aligned with the perfect one on the levels of the half of the atoms that lie furthest from the defect. The atoms described are any hydroxyl's O, the nearest metal to any H on metal and, where electrons are trapped, the nearby metal or pair of metals whose spheres gain most s electrons in r²SCAN. Beside an H, those must also match the metals that hold the electrons in our DFT code. If that leaves no O or no metal, the most changed one is added, which is that within 4 Å whose 1s level the defect moves most, up or down. In, Ga and Zn count as bonded to O within 2.65, 2.35 and 2.5 Å, and to H within 2.45, 2.2 and 2.25, and H to O within 1.3.", "film's_making": "The film is modelled by 8 cubic, periodic and stoichiometric cells of 168 atoms, with no surface and no hydrogen of their own. A learned potential cooled each from a melt, at 10 K/ps from 1,900 to 700 K, at no pressure. r²SCAN relaxed the cells to zero pressure, though a cube keeps a shear stress of about 1 GPa, and aged them: it put a vacancy (neutral, and +2) or a proton at each O, or a hydride beside each metal atom, relaxed, undid that and relaxed again, and kept any form that was over 0.04 eV lower with no O–O or metal–metal bond. A wider search can still find lower ones. A sputtered or ALD film isn't made so, and its structure may differ.", "known_errors": "An initial-state shift can have the wrong sign beside a defect: in our first 450 or so defects, r²SCAN's hole added 0.4 to 1.0 eV at a hydroxyl, and took 0.3 to 1.0 eV from a metal with trapped electrons, 0.2 ± 0.1 from a hydride's metal and 0.1 ± 0.2 from an O beside a vacancy. Beside a charged defect that was alone, with no free carriers, the shifts would be roughly 0.2 eV higher for each positive charge and lower for each negative one, which can be 100% of them, and that isn't added. The few drawn atoms leave the zero of the shifts with a hole unsure by about 0.04 eV, or 8% of a shift of 0.5 eV. In five defects' cells, a cutoff of 600 eV or four k-points moved r²SCAN's shifts by at most 0.01 eV, or 2% of their mean size. Between gases, such shifts were within about 5% of those of PySCF with all electrons, though each metal had only two or three gases. No larger cell was tried, and no second code has repeated a film.", "lab_check": "Against hydroxyls' measured O 1s shifts in eight crystalline hydroxides and oxyhydroxides, r²SCAN's were 14% (0.16 eV) off on average, mostly too small, which passes our bar of 25%. LAK's and HSE06's were 12% off. In amorphous InGaZnO₄, ZnGa₂O₄ and ZnAl₂O₄, seven separations of O 1s from a metal's line, less the same in that metal's own oxide, were 92% (0.23 eV) off in r²SCAN, which misses that bar, though the sources themselves scatter by 0.1 to 0.3 eV. The shifts of metal–metal bonds in GaSe and InSe had the right sign and were 33% too small, but are too few for a test. No shift at a vacancy or a hydride was checked.", "series": "XPS shifts: pairs of H in oxygen vacancies in amorphous In–Ga–Zn oxide (In:Ga:Zn = 3:1:1)", "cell": {"name": "cell 3, site 136", "atoms_with_no_defect": "In42 Ga14 Zn14 O98", "side_Å": 13.0, "film's_density_g/cm³": 6.27}, "charge": "+2", "hydrogen_is": "one H on metal and a hydroxyl", "metals_about_the_vacant_site_in_the_perfect_film": "In3Ga", "atoms_within_4_Å_of_the_defect_or_described_below,_by_their_numbers_in_this_cell,_xyz_in_Å": "the vacant site: 0.08 0.38 -0.01; H 167: 0.00 0.00 0.00; H 168: 2.01 -1.27 -0.81; O 140: 1.69 -1.64 -1.68; O 124: 2.46 -0.18 0.35; Ga 50: 0.82 -0.21 1.43; In 37: -0.62 -1.45 -1.27; Ga 55: 3.18 -2.55 -2.40; In 10: 2.65 1.23 -1.18; In 39: -0.60 2.90 0.20; O 74: -0.93 -0.30 2.45; O 129: 1.55 2.83 -0.14; O 78: 1.29 1.36 2.40; O 86: -2.36 1.72 0.69; O 73: -1.64 0.10 -2.37; O 135: -2.44 -1.55 -0.10; O 115: 3.14 -4.02 -1.19; Ga 54: 4.30 -0.28 0.87; O 90: -0.28 -3.07 -0.03; O 127: 1.26 -1.78 2.34; O 76: 4.23 -2.18 1.30; In 21: -2.84 -0.24 1.47; In 3: 1.12 -4.35 -0.70; O 159: 1.38 1.44 -2.74; O 148: -1.29 2.76 -1.75; O 94: 4.90 -1.97 -2.20; O 121: 4.74 0.59 -0.77; In 12: -3.03 1.51 -1.47; Zn 61: 2.61 2.58 1.57; In 25: -0.51 1.43 -3.55; Ga 47: 2.97 -2.32 2.66; Zn 56: -0.43 1.29 3.63; O 116: 2.97 -3.03 -4.12; O 70: 3.70 0.29 -4.02; Zn 67: 4.47 -4.10 0.50", "atoms": [{"line": "O 1s of atom 140", "is": "a hydroxyl's O", "neighbours_(and_how_many_O_each_metal_has)": "Ga at 1.88 Å (4 O), In at 2.36 Å (5 O); H at 0.993 Å", "from_the_defect_Å": 0.99, "in_the_perfect_film": "Ga at 1.84 Å (4 O), In at 2.14 Å (5 O), In at 2.23 Å (6 O)", "moved_from_there_Å": 0.4, "initial-state_shift_in_r²SCAN_eV": 0.76, "of_which_the_change_from_the_perfect_film_eV": 0.84, "shift_with_the_hole_eV": {"r²SCAN": 1.45, "LAK": 1.6, "HSE06": 1.45}}, {"line": "Ga 2p of atom 50", "is": "the nearest metal to an H on metal", "neighbours": "O at 1.86, 1.90, 1.97 and 2.03 Å; H at 1.67 Å; nearest metal Zn at 2.94 Å", "from_the_defect_Å": 1.67, "in_the_perfect_film": "O at 1.85, 1.87, 1.89, 2.05 and 2.06 Å; nearest metal Zn at 2.90 Å", "moved_from_there_Å": 0.28, "initial-state_shift_in_r²SCAN_eV": 0.34, "of_which_the_change_from_the_perfect_film_eV": 0.27, "shift_with_the_hole_eV": {"r²SCAN": 0.15, "LAK": 0.16, "HSE06": 0.16}}], "other_atoms_within_4_Å": {"columns": "the atom (and its neighbours), its distance from the defect in Å, its initial-state shift in r²SCAN, and the change in that from the perfect film, in eV", "rows": ["O 124 (InGa2) 1.65 0.40 0.18", "In 37 (5 O and 1 H, was 6 O) 2.03 -0.01 0.26", "Ga 55 (4 O) 2.35 0.04 0.24", "In 10 (5 O) 2.61 0.70 0.45", "In 39 (4 O, was 5 O) 2.62 0.88 0.38", "O 74 (In2GaZn) 2.64 0.24 0.07", "O 129 (In3Zn) 2.86 0.78 0.57", "O 78 (InGaZn2) 2.86 0.24 0.25", "O 86 (In4) 2.87 0.51 0.12", "O 73 (In3Zn) 2.89 0.15 0.14", "O 135 (In4) 2.89 -0.13 -0.10", "O 115 (In2GaZn) 3.00 0.69 0.06", "Ga 54 (5 O, was 4 O) 3.01 0.38 0.05", "O 90 (In3) 3.01 -0.47 -0.03", "O 127 (InGa2) 3.20 0.19 0.00", "O 76 (InGa2Zn) 3.20 0.82 -0.12", "In 21 (5 O) 3.20 0.12 -0.02", "In 3 (4 O) 3.21 -0.07 0.07", "O 159 (In3, was In4) 3.21 -0.28 -0.26", "O 148 (In3Zn) 3.25 -0.16 0.16", "O 94 (In2Ga) 3.29 0.06 0.09", "O 121 (In3Ga, was In2Ga) 3.31 0.55 0.29", "In 12 (6 O) 3.62 -0.10 -0.07", "Zn 61 (4 O) 3.71 0.44 0.56", "In 25 (5 O, was 6 O) 3.75 0.05 -0.17", "Ga 47 (4 O) 3.75 0.13 0.00", "Zn 56 (4 O) 3.78 0.10 -0.02", "O 116 (Ga2) 3.86 -0.35 0.27", "O 70 (In2Ga) 3.95 0.13 -0.03", "Zn 67 (5 O, was 4 O) 3.97 0.25 0.14"]}, "initial-state_shifts_in_r²SCAN_of_the_cell's_96_O_other_than_a_hydroxyl's": {"mean_change_from_the_perfect_film_of_the_17_within_4_Å_eV": 0.1, "greatest_eV": {"here": 0.85, "at_the_same_sites_in_the_perfect_film": 0.94}, "number_over_+0.8_eV": {"here": 2, "at_the_same_sites_in_the_perfect_film": 3}}, "rough_addition_to_the_shifts_beside_the_defect_if_it_were_alone,_with_no_background_or_free_carriers,_as_a_point_charge_in_the_film's_calculated_static_permittivity_eV": 0.37, "mean_seconds_for_one_hole_on_16_vCPUs,_with_the_last_two_starting_from_r²SCAN's_orbitals": {"the start in PBEsol": 250, "r²SCAN": 471, "LAK": 507, "HSE06": 2406}, "run_times": ["r²SCAN ground state, with core levels and field gradients, in VASP, 2 runs (168 to 169 atoms): 531 to 680 s each on 16 vCPUs (AMD EPYC, Intel Xeon).", "single points with a core hole in r²SCAN, then LAK, then HSE06, in VASP, 2 runs (169 atoms): 3,572 to 3,701 s each on 16 vCPUs (AMD EPYC).", "LAK ground state, with core levels and field gradients, in VASP (169 atoms): 1,088 s on 16 vCPUs (AMD EPYC).", "HSE06 ground state, with core levels and field gradients, in VASP (169 atoms): 3,526 s on 16 vCPUs (AMD EPYC)."]}